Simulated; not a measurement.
{"formula": "RbCaF3", "space_group": "Pm-3m", "property": "a first look at the mean thermal expansion and, from orthorhombic up, each axis's", "method": {"name": "quasi-harmonic phonons in a learned potential, starting from the crystal as relaxed in r²SCAN", "program": "the learned potential PET-MAD", "settings": {"potential": "PET-MAD"}, "in_general": "The potential, not DFT, relaxes the crystal, whose phonons are calculated with it pulled and pushed. Grüneisen's relation gives the expansion, at the volume of 0 K. A potential's phonons can change erratically with strain. Which axis expands most is often wrong. The potential gives the forces and stresses. Our own scripts relax the crystal and take its compliance and force constants by finite differences, phonopy interpolates those, and the scripts sum over the modes."}, "caution": "Some of these results are doubtful; see the notes after them.", "structure": {"cell": {"a": 4.45}, "sites": [["Rb", "1a", 0, 0, 0], ["Ca", "1b", 0.5, 0.5, 0.5], ["F", "3c", 0, 0.5, 0.5]], "relaxed_in": "r²SCAN", "starting_structure": "a measured one from the Crystallography Open Database"}, "values": {"mean_linear_thermal_expansion_at_300_K_by_a_learned_potential_in_10⁻⁶/K": null, "mean_linear_thermal_expansion_from_300_to_1000_K_by_a_learned_potential_in_10⁻⁶/K": null, "mean_Grüneisen_parameter_at_300_K_by_a_learned_potential": null, "thermal_pressure_coefficient_at_300_K_by_a_learned_potential_in_MPa/K": null, "Reuss_bulk_modulus_at_300_K_by_a_learned_potential_in_GPa": null, "heat_capacity_at_constant_pressure_at_300_K_by_a_learned_potential_in_J/(K·mol_of_atoms)": null, "thermal_expansion_along_a_at_300_K_by_a_learned_potential_in_10⁻⁶/K": null, "thermal_expansion_along_b_at_300_K_by_a_learned_potential_in_10⁻⁶/K": null, "thermal_expansion_along_c_at_300_K_by_a_learned_potential_in_10⁻⁶/K": null}, "notes_on_the_results": {"notes": ["Thermal expansion, quasi-harmonic to first order, in the learned potential PET-MAD, which learned r²SCAN: not settled, since on a structure that the potential relaxed and DFT didn't, the crystal's phonons, averaged over its pulls and pushes, have an imaginary mode of 65i cm⁻¹ at q = (0.47, 0.47, 0.47), which has 100% of its kinetic energy on F. It may be unstable, or turn so under a slight strain, but a potential can also invent such a mode. Here q is in the reciprocal axes of the conventional cell."]}, "run_times": {"this_calculation": ["The learned potential PET-MAD, relaxation (5 atoms): 9 s on 4 vCPUs (Intel Xeon).", "The learned potential PET-MAD, relaxation, and quasi-harmonic phonons in supercells (5-atom unit cell): 42 s on 4 vCPUs (Intel Xeon).", "Together these used 3.4 vCPU-minutes."]}}